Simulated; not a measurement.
{"formula": "Ni", "space_group": "P6_3/mmc", "property": "surface energy and work function", "of": {"face": "(1 0 -1 1)", "termination": "half a plane of Ni, with Ni at 0.86 Å and Ni at 1.03 Å beneath it as cut"}, "method": {"name": "r²SCAN on a slab", "program": "dft", "known_error": "In our r²SCAN tests on four faces of Fe and Ni, work functions were 0.25 to 1.0 eV too low, and Fe's mean surface energy matched measurement; other magnets' are untested."}, "notes": ["The slab was started in the crystal's magnetic order, and no other was tried at the face.", "The surface stress is rough: in our test on one face of a metal, it went from 0.8 to 1.9 N/m with the mesh and the thickness.", "The moments are sizes, for each element's outermost atoms, however deep those lie. Each is within a sphere whose radius is about 0.4 of its atom's shortest bond, so a change in that bond at the face changes the value by that alone.", "The cut leaves half of one plane on each side, and a face that ends in a whole plane can have very different values.", "The cut breaks 63.4 Ni–Ni (2.46 to 2.47 Å) bonds per nm², for the two new faces together.", "The slab is bare and stoichiometric. A learned potential (PET-OMat) chose its cut and starting positions, from which r²SCAN relaxed it. A reconstruction may have been missed, and no other thickness was tried.", "The remaining notes are on the crystal's structure and ground state.", "A crystal with this formula and space group has been made, but this one began from another, predicted structure, and needn't have the same arrangement of atoms.", "r²SCAN can give a metal moments that are too large, or that the real one lacks, and can choose the wrong order."], "caution": "The crystal's structure or ground state is in some doubt; see the notes after the results.", "structure": {"cell": {"a": 2.458, "c": 8.069}, "sites": [["Ni", "2a", 0, 0, 0], ["Ni", "2c", "1/3", "2/3", 0.25]], "relaxed_in": "r²SCAN", "starting_structure": "a calculated one from the Alexandria database", "slab": {"atoms": 40, "thickness_A": 10.3, "surface_cell": {"a": 2.46, "b": 16.69, "gamma": 90.0}}}, "values": {"surface_energy_J_per_m2": 2.31, "work_function_eV": 4.72, "tensile_surface_stress_averaged_over_directions_N_per_m": 1.8, "outer_atoms_move_out_from_slab_middle_A": {"Ni": -0.15}, "moment_within_spheres_of_topmost_atoms_μB": {"Ni": 0.92}, "their_moment_within_spheres_in_the_crystal_μB": {"Ni": 0.82}}, "measured": ["Measured on Ni (Fm-3m): mean surface energy 1.9 J/m² (solid-vapour, near melting point).", "Measured on Ni (Fm-3m): mean surface energy 2.28 J/m².", "Measured on Ni (fcc, Fm-3m): work function 5 eV (photoelectric).", "Measured on Ni (phase not stated): work function 5.15 eV (thermionic).", "Measured on Ni (fcc, Fm-3m): work function 5.15 eV."], "ground_state": {"method": "r²SCAN", "program": "dft", "energy_above_hull_meV_per_atom": 17, "magnetic_order": "ferromagnetic"}, "notes_on_the_results": {"notes": ["Another cut of this face gives 2.31 J/m², as the mean of its two sides.", "The remaining notes are on the crystal's structure and ground state.", "Another structure of this formula, a measured one (COD 9013024) in space group Fm-3m, lies 17 meV per atom below the crystal."]}, "run_times": {"this_property": ["The learned potential PET-OMat, first guess at the structure, which DFT may not use (4 atoms): 7 s on 4 vCPUs (AMD EPYC).", "The learned potential PET-OMat, screening and relaxations of candidate slabs, 3 runs (at most 96 atoms): from 23 s (1 face) to 90 s (14 faces) on 16 vCPUs, summing to 2.5 min.", "r²SCAN relaxation in a fixed cell, 4 runs (spin-polarised, cell with vacuum, 4 steps): from 12 s (8 atoms, 225 k-points) to 4.2 min (20 atoms, 75 k-points) on 16 vCPUs (Intel Xeon), summing to 8.5 min.", "r²SCAN single point, 4 runs (spin-polarised): from 37 s (4 atoms, 4,356 k-points) to 6.1 min (4 atoms, 4,928 k-points) on 4 vCPUs (Intel Xeon), summing to 11 min.", "r²SCAN single point, 4 runs (spin-polarised): from 80 s (20 atoms, 154 k-points, cell with vacuum) to 4.1 min (40 atoms, 88 k-points, cell with vacuum) on 16 vCPUs (Intel Xeon), summing to 12 min.", "Together these used 6.9 vCPU-hours.", "These runs were for 4 cuts of its faces together."]}}